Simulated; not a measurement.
{"formula": "Ca2V2O7", "space_group": "P-1", "property": "band gap", "method": {"name": "HSE06, without phonons or spin–orbit coupling, but for the values that name the coupling", "program": "dft", "known_error": "In our tests on 35 oxides of early transition metals to which it gave over 4 eV, HSE06's gap was always wider than the measured one, mostly an edge of absorption, by 1.0 eV on average."}, "notes": ["Coordinates of k are in the reciprocal axes of the conventional cell."], "values": {"band_gap_eV": 4.56, "gap_type": "indirect", "valence_top_at": "zone-boundary point k = (0, 0.5, 0.5)", "conduction_bottom_at": "zone-boundary point k = (0.5, 0, 0)", "least_direct_gap_eV": 4.59, "least_direct_gap_at": "zone-boundary point k = (0, 0.5, 0.5)", "band_gap_with_spin_orbit_eV": 4.56}, "measured": ["Measured: band gap 2.67 eV (powder, UV-visible absorption edge)."], "structure": {"cell": {"a": 6.661, "b": 6.942, "c": 7.023, "alpha": 85.83, "beta": 63.81, "gamma": 82.68}, "sites": [["Ca", "2i", 0.236, 0.448, 0.2374], ["Ca", "2i", 0.244, 0.841, 0.8293], ["V", "2i", 0.2246, 0.9492, 0.3447], ["V", "2i", 0.3021, 0.3335, 0.7337], ["O", "2i", 0.0384, 0.9045, 0.63], ["O", "2i", 0.1402, 0.1809, 0.9214], ["O", "2i", 0.1555, 0.4465, 0.6036], ["O", "2i", 0.2547, 0.7861, 0.1711], ["O", "2i", 0.3643, 0.5061, 0.8603], ["O", "2i", 0.3886, 0.1294, 0.2379], ["O", "2i", 0.4524, 0.8, 0.4364]], "relaxed_in": "r²SCAN", "starting_structure": "a calculated one from the Materials Project"}, "ground_state": {"method": "r²SCAN", "program": "dft", "energy_above_hull_meV_per_atom": 0, "band_gap_eV": 3.23, "magnetic_order": "none"}, "notes_on_the_results": {"notes": ["Spin–orbit coupling doesn't change the gap in r²SCAN on this structure, and so is taken not to change HSE06's."]}, "run_times": {"this_property": ["HSE06 single point with band energies (22 atoms, 3×3×3 k-mesh, bands at 2 k-points): 98 s on 16 vCPUs (AMD EPYC).", "r²SCAN+SOC single point with band energies (22 atoms, 36 k-points, with a search for the band edges): 15 min on 16 vCPUs (AMD EPYC).", "Together these used 4.3 vCPU-hours.", "Of these, the runs added for a study of the band edges with spin–orbit coupling used 3.9 vCPU-hours."]}}